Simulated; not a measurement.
{"formula": "La2ScMg", "space_group": "P4mm", "property": "magnetic ground state among collinear orders", "method": {"name": "r²SCAN", "program": "dft", "known_error": "On metals with no moment on V to Ni or in an f shell in our tests, it told rightly whether a magnet has a net moment or is an antiferromagnet in 4 of 7, gave moments to 7 of 18 that have no magnetic order, and made weak magnets' moments several times too large. Its competing phases and elements may have used any of our builds. Put on one zero, their energies agreed within 0.13 meV per atom in nine of ten, but about one magnetic run in fifty ended in another state."}, "notes": ["The moments are spins alone, and a site's is that within a sphere whose radius is about 0.4 of its atom's shortest bond.", "A label such as La1 counts that element's sites, in the structure's order.", "r²SCAN can give a metal moments that are too large, or that the real one lacks, and can choose the wrong order."], "caution": "Some of these results are doubtful; see the notes after them.", "values": {"magnetic_order": "antiferromagnetic", "kind_of_order_is_decided_in_this_method": true, "net_moment_μB_per_formula_unit": 0.0, "site_moments_μB": {"La1": [0.27, -0.27], "Sc": [0.38, -0.38], "Mg": [0.05, -0.05]}, "list_of_orders": [{"order": "the ground state's order (spins opposed in none of the La1–La1 pairs at 3.70 Å, none of the La1–Sc pairs at 4.03 Å and all at 4.99 Å)", "energy_meV_per_magnetic_atom": -3.1}, {"order": "spins opposed in none of the La1–La1 pairs at 3.70 Å, all of the La1–Sc pairs at 4.03 Å and all at 4.99 Å", "energy_meV_per_magnetic_atom": 0}, {"order": "spins opposed in half of the La1–La1 pairs at 3.70 Å, none of the La1–Sc pairs at 4.03 Å and none at 4.99 Å (0.2 μB on La and 0.3 μB on Sc)", "energy_meV_per_magnetic_atom": 13.4}]}, "structure": {"cell": {"a": 3.704, "c": 9.029}, "sites": [["La", "1a", 0, 0, 0], ["La", "1b", 0.5, 0.5, 0.295], ["Sc", "1a", 0, 0, 0.5532], ["Mg", "1b", 0.5, 0.5, 0.7439]], "relaxed_in": "r²SCAN", "starting_structure": "a calculated one from the Alexandria database"}, "ground_state": {"method": "r²SCAN", "program": "dft", "energy_above_hull_meV_per_atom": 63}, "notes_on_the_results": {"notes": ["By their coarse meshes of k-points, the list's energies can be several meV off.", "Spins are parallel out to 4.03 Å, and opposed in all of the La1–Sc pairs at 4.99 Å and in none of the La1–La1 pairs at 5.24 Å. The spins form (001) layers 4.0 to 5.0 Å apart, two up and two down.", "This is the lowest state found from 13 collinear starts. The list's distances and energies, per magnetic atom, are from rougher runs with fewer k-points, on the structure relaxed from parallel spins. With the full k-points, and relaxed only where that promised a gain, this state lies 2.6 meV per magnetic atom below the state that parallel spins led to. Relaxing this order promised next to no gain, so its structure is the one to which the parallel start relaxed. Some spins of a parallel start turned over by themselves, so there is no relaxed parallel state to compare with. The list leaves out the state without moments, which lies at +33. The atoms that count as magnetic here are half of the La and all of the Sc."]}}